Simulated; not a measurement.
{"formula": "C8H5NO4", "space_group": "Pna2_1", "property": "spin–orbit splittings at the band edges", "method": {"name": "r²SCAN with spin–orbit coupling", "program": "dft", "known_error": "In our tests on 11 semiconductors with no atom heavier than tellurium, r²SCAN's split-off energies were typically 5% under the measured ones (in Carrier and Wei, arXiv:cond-mat/0403409), while its gaps are usually too narrow, and its spin splittings have had only one test against measurement (Sakano et al., arXiv:1205.3005)."}, "notes": ["The bands, and so the gap, were made self-consistent with spin–orbit coupling, with no atom moved.", "Coordinates of k are in the reciprocal axes of the conventional cell.", "The remaining notes are on the crystal's structure and ground state.", "In a crystal of molecules, the gap in r²SCAN+rVV10 was typically 35 to 45% narrower than by G₀W₀ in our tests."], "structure": {"cell": {"a": 9.132, "b": 13.096, "c": 5.939}, "sites": [["C", "4a", 0.0587, 0.1824, 0], ["C", "4a", 0.0528, 0.2823, 0.0779], ["C", "4a", 0.1165, 0.3138, 0.2801], ["C", "4a", 0.1281, 0.1136, 0.1401], ["C", "4a", 0.1436, 0.0028, 0.114], ["C", "4a", 0.1892, 0.1419, 0.3454], ["C", "4a", 0.187, 0.243, 0.4159], ["C", "4a", 0.2546, 0.5476, 0.9556], ["H", "4a", -0.0077, 0.8397, 0.3429], ["H", "4a", 0.1099, 0.3932, 0.3296], ["H", "4a", 0.1366, 0.5482, 0.9811], ["H", "4a", 0.1919, 0.0307, 0.6161], ["H", "4a", 0.2624, 0.7672, 0.0717], ["O", "4a", 0.0496, 0.5583, 0.5239], ["O", "4a", 0.0744, 0.671, 0.26], ["O", "4a", 0.1055, 0.9479, 0.9611], ["O", "4a", 0.2111, 0.9659, 0.3002], ["N", "4a", 0.0282, 0.6438, 0.4443]], "relaxed_in": "r²SCAN+rVV10", "starting_structure": "a measured one from the Crystallography Open Database"}, "values": {"r²SCAN_gap_without_the_coupling_eV": 2.99, "r²SCAN_gap_with_the_coupling_eV": 2.99, "valence_top_at": "near k = (0, 0, 0.17)", "conduction_bottom_at": "zone-boundary point k = (0.5, 0.5, 0.5)", "valence_spin_splitting_meV": 0, "conduction_spin_splitting_meV": 0}, "ground_state": {"method": "r²SCAN+rVV10", "program": "dft", "energy_above_hull_meV_per_atom": 405, "magnetic_order": "none"}, "notes_on_the_results": {"notes": ["Without the coupling, neither edge is a threefold level that lies clear of the other bands, so no split-off energy is given.", "Spins at the valence edge: the band's two branches lie within 1 meV of each other. The edge lies 0.176 Å⁻¹ from Γ, where time reversal makes them meet, and 4.7 meV higher than the band there. That is more than the splitting, so the edge has been moved by something else, and no linear coefficient describes it.", "Spins at the conduction edge: the band's two branches lie within 1 meV of each other. At the zone-boundary point k = (0.5, 0.5, 0.5) the level is fourfold, or nearly, so no one linear coefficient describes it.", "The remaining notes are on the crystal's structure and ground state.", "Its volume ends 8% smaller than in the measured structure from which it began. The calculation leaves out thermal and zero-point expansion."]}, "run_times": {"this_property": ["r²SCAN single point (72 atoms, 12 k-points): 41 s on 4 vCPUs (Intel Xeon).", "r²SCAN single point (72 atoms, 60 k-points): 25 s on 16 vCPUs (Intel Xeon).", "r²SCAN single point with band energies, 2 runs (72 atoms, 12 k-points): 23 s (bands at 22 k-points) and 40 s (bands at 55 k-points) on 16 vCPUs (Intel Xeon).", "r²SCAN+SOC single point with band energies (72 atoms, 12 k-points, with a search for the band edges over many further k-points): 5.0 min on 16 vCPUs (Intel Xeon).", "Together these used 1.8 vCPU-hours."]}}